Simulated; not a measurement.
{"formula": "MoCl5", "space_group": "P-1", "property": "Bader charges", "method": {"name": "r²SCAN+U+rVV10 (U = 2.7 eV on Mo), with Bader's analysis of the density", "program": "our DFT code", "known_error": "In our tests on over 100 crystals, our DFT code's and VASP's mean charges of an element differed by 0.01 e in the median, and by about 0.3 e at most, in perchlorates, where our DFT code's match a calculation with all the electrons."}, "notes": ["Sites are numbered by element in the order of the structure's list, and are given only where an element's atoms differ by 0.05 e or more.", "A Bader charge is not an oxidation state: in a salt it's usually smaller, and in an alloy it also counts how the atoms share the space.", "Our own script averages the atoms' charges, and gives any maximum of the density on a bond between two like atoms of a non-metal or metalloid to those atoms.", "The remaining notes are on the crystal's structure and ground state.", "r²SCAN+U+rVV10 can choose the wrong magnetic order, or give one to a crystal that really has none."], "caution": "The crystal's structure or ground state is in some doubt; see the notes after the results.", "structure": {"cell": {"a": 6.039, "b": 6.549, "c": 8.998, "alpha": 108.37, "beta": 90.77, "gamma": 115.96}, "sites": [["Mo", "2i", 0.1035, 0.2133, 0.2168], ["Cl", "2i", 0.0631, 0.8079, 0.5603], ["Cl", "2i", 0.1283, 0.6291, 0.8568], ["Cl", "2i", 0.2547, 0.1957, 0.9549], ["Cl", "2i", 0.301, 0.9953, 0.2385], ["Cl", "2i", 0.4398, 0.5807, 0.3429]], "relaxed_in": "r²SCAN+U+rVV10 (U = 2.7 eV on Mo)", "starting_structure": "a measured one from the Crystallography Open Database"}, "values": {"mean_charges_e": {"Mo": 2.13, "Cl": -0.43}, "charges_of_unlike_sites_e": {"Cl1": -0.41, "Cl2": -0.39, "Cl3": -0.54, "Cl4": -0.39, "Cl5": -0.41}, "mean_basin_volumes_Å3": {"Mo": 11.5, "Cl": 27.6}}, "ground_state": {"method": "r²SCAN+U+rVV10", "program": "our DFT code", "energy_above_hull_meV_per_atom": 0, "magnetic_order": "ferromagnetic", "kind_of_order_is_decided_in_this_method": false}, "notes_on_the_results": {"notes": ["The remaining notes are on the crystal's structure and ground state.", "The magnetic order is undecided, since the lowest states are too close to rank with confidence.", "The gap depends on the order: in r²SCAN+U+rVV10 and on the same k-points, another state, with opposed spins and no net moment, has a gap that is 0.21 eV wider.", "A U works against bonds between atoms of Mo or W, and favours moments in their place. In this crystal, atoms of Mo or W have moments, and their polyhedra share edges or faces. Not all such neighbours really bond. But if these do, their moments, their couplings and the gap may be false, and a form with shorter bonds may be more stable.", "The gap in r²SCAN+U+rVV10 may be too narrow, but a U on Mo or W can also open a gap in a crystal that is really a metal."]}, "run_times": {"this_property": ["Our DFT code, r²SCAN+U+rVV10 single point with Bader charges (12 atoms, 144 k-points, spin-polarised): 37 s on 16 vCPUs (AMD EPYC)."]}}